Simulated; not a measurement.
{"material": "amorphous SiO₂/largely crystalline HfO₂ with an oxide layer of 50% Al and 50% Po", "family": "dipole layers between amorphous silica and largely crystalline hafnia", "design": {"dopant": "Al", "codopant": "Po", "share": 50}, "added_cations_1e14_per_cm2": {"Al": 3.63, "Po": 3.63}, "method": "Learned potentials made this structure. NEP89 quenched the two films, and PET-MAD relaxed them, and then, with every mass set to 25 u, melted the middle of the stack at 5000 K, held it at 3200 K for 4.5 ps, cooled it to 1400 K in 9 ps and then to 100 K, and relaxed it. r²SCAN at 500 eV (PAW, Γ point, dipole correction) then relaxed it for up to 12 steps, towards 0.12 eV/Å. Atoms tagged 0 stayed where the potentials put them, and those tagged 2 moved as one body. The undoped stacks' and crystalline oxides' values were calculated beforehand in the DFT code, with the same PAW files. A threshold shift is the vacuum step of a blank, which is the same stack with a layer of HfO₂, less this stack's.", "check_against_measurements": "This method missed its check: for six elements, differences between mean shifts were 0.32 V off, where 0.25 was allowed and predicting no change gives 0.44. That supports a large change's direction, and not its size. The other quantities are unchecked. Measured with Al alone, in other stacks: +40 mV for each 10¹⁴/cm² (Suarez-Segovia et al., IEEE Electron Device Letters), and +0.12 V for 0.56 nm of its oxide (Zheng et al., IEEE Transactions on Electron Devices, 2022). No measured shift was compared for Po.", "limits": "There is no silicon channel, gate metal or fixed charge, and the layer was put at the interface by hand. The potentials have no explicit long-range electrostatics. PET-MAD's energies favour large dipoles more than r²SCAN's do, so it probably exaggerates differences between layers. The slab's free faces can set its gap. The melt's height is fixed by an assumed volume for each oxide, which the added thickness mostly repeats.", "note": "This is one small glass. Its step scatters from glass to glass by 0.6 to 1.2 V, depending on the layer, so only the mean of many is a prediction. A state's shares are as the DFT code divides it among the atoms, and another division would give other shares.", "zero_of_the_shifts": "The blank only adds HfO₂ to HfO₂, which should shift nothing, yet its vacuum step lies 0.26 ± 0.05 V from that of the stack with no layer, for an unknown cause. So the zero of these shifts is unsure by about that much, and those from the blank were mostly more negative than the measured ones.", "threshold_shift_of_all_cells_V": {"mean": -0.625, "standard_error": 0.078, "cells": 123, "mean_from_the_stack_with_no_layer": -0.358}, "r2SCAN": {"vacuum_step_hafnia_less_silica_eV": -1.136, "slab_gap_eV": 3.307, "highest_filled_state_shares": {"O": 0.96, "Si": 0.0, "Hf": 0.04, "Al": 0.0, "Po": 0.0}, "lowest_empty_state_shares": {"O": 0.46, "Si": 0.04, "Hf": 0.01, "Al": 0.0, "Po": 0.49}, "threshold_shift_V": -0.034, "largest_force_left_eV_per_angstrom": 0.097, "dopants": {"Al": {"effective_coordination_number": 4.53, "oxygen_bond_angstrom": 1.822, "share_of_its_oxygens_on_Si": 0.33, "share_of_its_oxygens_on_Hf": 0.67}, "Po": {"effective_coordination_number": 3.68, "oxygen_bond_angstrom": 2.068, "share_of_its_oxygens_on_Si": 0.36, "share_of_its_oxygens_on_Hf": 0.57}}, "Si_O_Si_bridges": 43, "oxygens_on_one_Si": 10, "O_O_bonds": 0}, "structure_from_the_learned_potentials": {"cell_angstrom": [10.5, 10.5, 29.0], "elements": "O O O O O Si Si O O O O O O O Si O O Si O O O Si Si Si Si O O Si O O O Si O Si O O O O O O O Si O O O Si O Si O O Si Si O O Si O Si O O Si Si O O O Si O Si O O Si O Si Hf Hf Hf Hf Hf O O O O Hf O O Hf O Hf Hf Hf O O O O Hf O Hf O O O O O O O O O O O O O O O Hf Hf O Hf O Hf O O O Hf O Hf O O O O Hf O Hf O Hf Hf Hf O O O O O O O O O Hf Al Po O Al O O Al Po O O Po O O O Al O O Po O O O O", "tags": "1110111100111110000111101000101100000110110110000100000100101100011000012121212121222121221112221112222122112112122122121111221111112122122122111111111111111111111111", "positions_angstrom": [[7.563, 8.193, 14.345], [2.466, 7.549, 10.452], [2.18, 4.688, 10.048], [6.349, 4.383, 5.746], [6.972, 8.929, 9.301], [4.661, 4.652, 12.509], [8.994, 7.376, 14.176], [5.478, 5.014, 11.153], [3.03, 7.819, 6.099], [0.044, 4.913, 8.477], [0.259, 10.072, 12.066], [5.609, 10.052, 11.218], [8.089, 9.649, 11.657], [8.043, 5.432, 10.901], [1.053, 0.41, 10.902], [4.617, 9.996, 6.267], [5.6, 1.878, 5.753], [1.66, 4.864, 8.533], [2.139, 3.711, 7.501], [5.811, 6.569, 16.143], [6.498, 7.512, 11.469], [5.606, 1.117, 11.653], [2.458, 8.798, 9.434], [7.954, 4.515, 6.011], [6.586, 6.07, 10.692], [3.749, 8.804, 8.448], [10.024, 2.492, 7.432], [2.183, 3.877, 5.88], [5.926, 2.167, 10.401], [4.959, 3.397, 7.826], [5.648, 3.969, 13.561], [8.962, 4.156, 11.249], [3.728, 3.622, 5.45], [8.817, 10.15, 6.147], [9.662, 0.844, 5.415], [1.021, 2.878, 5.285], [1.15, 9.013, 8.445], [2.912, 10.401, 16.192], [6.358, 6.374, 9.132], [2.187, 6.271, 7.938], [8.787, 5.801, 14.157], [3.103, 2.329, 11.213], [5.723, 0.973, 8.225], [9.746, 8.497, 10.116], [10.472, 0.461, 9.702], [6.803, 7.678, 8.298], [1.872, 5.429, 5.471], [10.202, 9.527, 8.929], [5.679, 7.827, 7.129], [1.554, 1.865, 11.414], [5.149, 3.364, 6.198], [10.038, 2.383, 5.804], [9.385, 9.998, 7.648], [8.171, 4.303, 7.626], [5.798, 0.552, 6.643], [3.54, 2.249, 9.646], [9.48, 3.697, 8.374], [8.848, 3.365, 5.264], [10.24, 3.735, 15.289], [4.233, 8.568, 6.934], [6.789, 9.019, 10.918], [9.096, 3.252, 9.898], [7.244, 10.468, 6.264], [8.555, 5.945, 5.494], [9.135, 7.288, 6.213], [10.376, 4.663, 11.844], [5.05, 2.243, 9.003], [8.223, 7.359, 7.572], [0.26, 7.228, 6.391], [1.817, 6.752, 6.427], [8.934, 8.699, 5.412], [9.573, 9.017, 11.673], [0.978, 1.415, 23.299], [5.172, 4.832, 19.599], [3.573, 3.166, 22.214], [2.551, 3.1, 18.419], [8.821, 6.665, 22.191], [9.043, 3.138, 20.12], [2.456, 4.914, 21.919], [6.276, 6.74, 19.157], [7.701, 4.916, 21.906], [7.854, 10.388, 18.154], [4.944, 3.17, 23.688], [7.386, 10.16, 23.724], [6.238, 1.414, 23.31], [3.811, 10.136, 20.064], [3.574, 6.667, 22.212], [10.361, 4.955, 19.57], [8.819, 10.165, 22.19], [2.13, 3.163, 23.736], [9.142, 1.95, 17.98], [9.186, 6.658, 20.111], [6.325, 9.998, 19.564], [6.238, 4.915, 23.308], [10.188, 3.165, 23.666], [0.982, 4.913, 23.301], [8.901, 4.672, 18.197], [3.717, 4.867, 18.182], [3.835, 3.174, 20.08], [4.983, 1.422, 21.729], [4.983, 8.416, 21.728], [7.387, 6.666, 23.722], [2.129, 6.666, 23.728], [3.681, 8.416, 18.13], [7.702, 8.415, 21.904], [10.23, 1.419, 21.71], [2.599, 3.094, 16.106], [3.832, 1.44, 18.23], [10.231, 8.419, 21.711], [3.909, 6.644, 20.082], [3.36, 3.705, 12.059], [6.24, 8.413, 23.306], [10.367, 8.406, 19.568], [7.386, 3.166, 23.724], [0.982, 8.416, 23.299], [1.0, 8.817, 17.691], [3.571, 10.168, 22.211], [4.942, 10.168, 23.683], [1.293, 1.447, 17.992], [2.128, 10.166, 23.732], [5.288, 1.411, 19.617], [1.076, 10.172, 19.828], [10.463, 1.493, 19.59], [9.031, 10.324, 19.88], [10.189, 6.666, 23.666], [4.942, 6.667, 23.688], [1.108, 3.214, 19.861], [5.055, 8.432, 19.621], [6.508, 9.176, 17.053], [1.515, 4.791, 15.763], [0.568, 1.1, 14.93], [2.642, 6.616, 18.156], [8.819, 3.166, 22.191], [2.5, 10.241, 18.324], [2.455, 1.418, 21.916], [10.23, 4.914, 21.713], [9.643, 7.81, 12.727], [2.457, 8.419, 21.918], [4.981, 4.92, 21.728], [1.104, 6.736, 19.459], [10.186, 10.171, 23.665], [7.702, 1.415, 21.913], [2.384, 10.123, 10.399], [9.485, 1.925, 15.96], [9.936, 4.565, 13.668], [2.524, 1.346, 14.922], [8.49, 3.485, 12.691], [10.051, 8.902, 16.667], [7.827, 2.376, 15.131], [9.136, 10.399, 16.456], [7.065, 2.879, 13.644], [7.518, 6.196, 17.58], [9.985, 7.812, 15.357], [8.985, 8.407, 18.06], [5.823, 8.382, 15.366], [6.775, 1.6, 18.211], [4.034, 1.308, 12.068], [6.553, 1.413, 12.874], [7.746, 3.155, 18.745], [1.15, 4.72, 17.819], [3.773, 5.992, 12.839], [1.926, 5.944, 11.742], [1.156, 5.208, 13.859], [6.357, 3.195, 20.009], [6.5, 4.456, 17.936], [2.396, 6.469, 16.226]]}, "structure_after_r2SCAN": {"cell_angstrom": [10.5, 10.5, 29.0], "elements": "O O O O O Si Si O O O O O O O Si O O Si O O O Si Si Si Si O O Si O O O Si O Si O O O O O O O Si O O O Si O Si O O Si Si O O Si O Si O O Si Si O O O Si O Si O O Si O Si Hf Hf Hf Hf Hf O O O O Hf O O Hf O Hf Hf Hf O O O O Hf O Hf O O O O O O O O O O O O O O O Hf Hf O Hf O Hf O O O Hf O Hf O O O O Hf O Hf O Hf Hf Hf O O O O O O O O O Hf Al Po O Al O O Al Po O O Po O O O Al O O Po O O O O", "tags": "1110111100111110000111101000101100000110110110000100000100101100011000012121212121222121221112221112222122112112122122121111221111112122122122111111111111111111111111", "positions_angstrom": [[7.526, 8.384, 14.25], [2.43, 7.606, 10.479], [2.176, 4.682, 10.041], [6.349, 4.383, 5.746], [6.973, 8.946, 9.278], [4.636, 4.694, 12.545], [8.908, 7.495, 14.128], [5.438, 5.101, 11.194], [3.03, 7.819, 6.099], [0.044, 4.913, 8.477], [0.272, 10.103, 12.047], [5.622, 10.097, 11.2], [8.103, 9.73, 11.599], [8.026, 5.469, 10.854], [1.061, 0.44, 10.886], [4.617, 9.996, 6.267], [5.6, 1.878, 5.753], [1.66, 4.864, 8.533], [2.139, 3.711, 7.501], [5.862, 6.892, 16.12], [6.512, 7.567, 11.462], [5.627, 1.158, 11.646], [2.458, 8.827, 9.429], [7.954, 4.515, 6.011], [6.569, 6.118, 10.699], [3.749, 8.804, 8.448], [10.024, 2.492, 7.432], [2.183, 3.877, 5.88], [5.936, 2.211, 10.395], [4.959, 3.397, 7.826], [5.636, 3.986, 13.564], [8.956, 4.206, 11.218], [3.728, 3.622, 5.45], [8.817, 10.15, 6.147], [9.662, 0.844, 5.415], [1.021, 2.878, 5.285], [1.15, 9.013, 8.445], [3.04, 10.675, 16.003], [6.319, 6.397, 9.139], [2.187, 6.271, 7.938], [8.654, 5.921, 14.112], [3.114, 2.356, 11.194], [5.723, 0.973, 8.225], [9.748, 8.5, 10.11], [10.479, 0.471, 9.687], [6.803, 7.678, 8.298], [1.872, 5.429, 5.471], [10.202, 9.527, 8.929], [5.679, 7.827, 7.129], [1.567, 1.894, 11.402], [5.149, 3.364, 6.198], [10.038, 2.383, 5.804], [9.385, 9.998, 7.648], [8.171, 4.303, 7.626], [5.798, 0.552, 6.643], [3.551, 2.254, 9.634], [9.48, 3.697, 8.374], [8.848, 3.365, 5.264], [10.375, 3.946, 15.141], [4.233, 8.568, 6.934], [6.804, 9.068, 10.892], [9.105, 3.261, 9.901], [7.244, 10.468, 6.264], [8.555, 5.945, 5.494], [9.135, 7.288, 6.213], [10.361, 4.764, 11.806], [5.06, 2.248, 8.995], [8.223, 7.359, 7.572], [0.26, 7.228, 6.391], [1.817, 6.752, 6.427], [8.934, 8.699, 5.412], [9.574, 9.069, 11.649], [1.026, 1.736, 23.098], [5.222, 5.152, 19.417], [3.62, 3.487, 22.013], [2.611, 3.416, 18.213], [8.869, 6.986, 21.99], [9.094, 3.452, 19.909], [2.504, 5.235, 21.717], [6.36, 7.084, 19.047], [7.749, 5.237, 21.705], [7.9, 10.715, 17.966], [4.991, 3.491, 23.486], [7.433, 10.481, 23.523], [6.285, 1.735, 23.109], [3.865, 10.457, 19.852], [3.621, 6.988, 22.01], [10.406, 5.258, 19.364], [8.867, 10.486, 21.989], [2.178, 3.484, 23.534], [9.185, 2.183, 17.809], [9.208, 6.953, 19.88], [6.384, 10.327, 19.366], [6.286, 5.236, 23.106], [10.236, 3.486, 23.465], [1.03, 5.234, 23.1], [8.983, 4.955, 17.958], [3.768, 5.185, 17.997], [3.888, 3.489, 19.87], [5.031, 1.743, 21.527], [5.031, 8.737, 21.526], [7.434, 6.986, 23.52], [2.176, 6.987, 23.526], [3.755, 8.734, 17.921], [7.75, 8.736, 21.702], [10.278, 1.74, 21.508], [2.707, 3.438, 15.907], [3.875, 1.759, 18.027], [10.278, 8.74, 21.51], [3.946, 6.973, 19.867], [3.354, 3.718, 12.07], [6.287, 8.734, 23.104], [10.41, 8.714, 19.387], [7.434, 3.488, 23.522], [1.03, 8.737, 23.097], [1.042, 9.079, 17.505], [3.619, 10.49, 22.009], [4.99, 10.49, 23.481], [1.331, 1.761, 17.753], [2.175, 10.487, 23.53], [5.332, 1.737, 19.425], [1.138, 10.484, 19.616], [10.524, 1.791, 19.401], [9.086, 10.635, 19.693], [10.237, 6.988, 23.464], [4.99, 6.988, 23.486], [1.158, 3.528, 19.64], [5.112, 8.76, 19.44], [6.535, 9.554, 16.84], [1.607, 5.138, 15.601], [0.73, 1.352, 14.731], [2.699, 6.946, 17.987], [8.867, 3.487, 21.99], [2.563, 10.546, 18.108], [2.502, 1.739, 21.715], [10.278, 5.235, 21.512], [9.622, 7.867, 12.698], [2.505, 8.74, 21.716], [5.028, 5.241, 21.527], [1.143, 7.044, 19.281], [10.234, 10.492, 23.463], [7.749, 1.736, 21.711], [2.396, 10.168, 10.375], [9.642, 2.136, 15.82], [9.897, 4.781, 13.617], [2.658, 1.649, 14.782], [8.469, 3.572, 12.647], [10.077, 9.122, 16.508], [7.93, 2.522, 15.073], [9.24, 10.64, 16.254], [7.086, 2.94, 13.617], [7.597, 6.527, 17.476], [9.891, 7.888, 15.338], [8.995, 8.72, 17.908], [5.8, 8.643, 15.262], [6.812, 1.933, 18.022], [4.049, 1.337, 12.056], [6.552, 1.453, 12.886], [7.786, 3.471, 18.555], [1.204, 5.065, 17.609], [3.717, 5.984, 12.933], [1.921, 5.981, 11.721], [1.018, 5.676, 13.767], [6.405, 3.509, 19.84], [6.567, 4.799, 17.796], [2.523, 6.797, 16.038]]}, "run_times": ["melt and quench of 2 cells with the learned potential PET-MAD, 64 runs (166 atoms): 2,505 to 5,119 s each on 4 vCPUs (AMD EPYC, Intel Xeon).", "r²SCAN relaxation, 127 runs (166 atoms): 404 to 3,787 s each on 16 vCPUs (AMD EPYC, Intel Xeon).", "HSE06 single point, 4 runs (166 atoms): 652 to 1,815 s each on 16 vCPUs (AMD EPYC, Intel Xeon)."]}